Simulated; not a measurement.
{"material": "amorphous Hf₂Lu₂O₇ on 4H-SiC", "family": "amorphous insulators on GaN and silicon carbide", "design": {"channel": "4H-SiC", "host": "Hf", "guest": "Lu", "share": 0.5, "nitrogen": 0}, "what": "one cell of amorphous Hf₂Lu₂O₇", "formula": "Hf18Lu18O63", "method": "Quenched from the melt with the learned potential PET-MAD, which also gave the vibrations, and relaxed with its cell in r²SCAN (our DFT code). The gap with vibrations is from one snapshot, so its difference from the gap at rest is noisy. A gap is at Γ. It passes over one filled level for every 20 anions, and up to as many empty ones that are spread over fewer than ten atoms. The optical permittivity is from r²SCAN in VASP.", "check_against_measurements": {"summary": "Barriers for holes were compared with 18 photoemission values from three groups, mostly of simple oxides on GaN. A change of insulator within one group's values was 0.63 eV off, against 1.03 eV for predicting no change, but among the metal oxides alone it was hardly better than predicting no change. Barriers for electrons failed the same check (1.6 eV off, no better than no change), and oxynitrides, the interface's own dipole and the other properties are unchecked.", "properties": {"barrier for holes": {"bar": "missed, with an error in a change of 0.63 eV, where 0.5 was allowed and predicting no change gives 1.03", "least_change_taken_as_resolved": "0.65 eV"}}, "failed": {"barrier for electrons": "an error in a change of 1.63 eV, against a bar of 0.50 and 1.60 for predicting no change"}}, "known_limit": "Against 12 measured cases on GaN and SiC, ten of this method's conduction edges were within about 0.8 eV, as often high as low. MgO's was about 3 eV too low, and that of an oxide of Al and Ti 1.5 eV too high. So a change in the barrier for electrons between insulators was no better than predicting none.", "caveats": ["By our own rule, a cell is partly crystallised if its cations' strongest Bragg peak is over half a perfect crystal's. Glassy ones have 0.15 to 0.4 of it, and some lie between.", "The hybrid's gaps of these glasses can miss those of real films by about 2 eV either way. Silica's is 9.9 eV against a measured 8.9 (Afanas'ev and Stesmans, 2000), and MgO's barriers on GaN are 2.3 eV for holes and 0.1 for electrons, against a measured 1.2 and 2.8 (Supardan and colleagues, 2019)."], "quench_ps": 13.8, "partly_crystallised": false, "density_g_cm3": 9.069, "optical_permittivity_zz": 3.835, "gap_ev": {"r2scan": 4.332, "hse06": 5.438, "dielectric_dependent_pbe0": 6.28, "dielectric_dependent_pbe0_with_vibrations": 5.895}, "cations": {"Hf": {"anions_around": 6.056, "median_bond_angstrom": 2.093}, "Lu": {"anions_around": 6.389, "median_bond_angstrom": 2.25}}, "largest_force_left_ev_angstrom": 0.043, "structure_from_learned_potential": {"lattice_angstrom": [[11.042, 0.0, 0.0], [0.0, 11.042, 0.0], [0.0, 0.0, 11.042]], "sites_fractional": [["O", 0.1805, 0.5929, 0.1345], ["Lu", 0.469, 0.9166, 0.7188], ["O", 0.5999, 0.3426, 0.9055], ["O", 0.9437, 0.6395, 0.8677], ["Lu", 0.7568, 0.6719, 0.9948], ["Lu", 0.9295, 0.999, 0.0855], ["O", 0.5728, 0.217, 0.3621], ["Lu", 0.1928, 0.9731, 0.8861], ["O", 0.2147, 0.4898, 0.3585], ["O", 0.3908, 0.7401, 0.1843], ["Hf", 0.2475, 0.6708, 0.2948], ["O", 0.4657, 0.0327, 0.5333], ["O", 0.8712, 0.1259, 0.6103], ["O", 0.2209, 0.1329, 0.4971], ["O", 0.5175, 0.2401, 0.0787], ["Hf", 0.8929, 0.6747, 0.2643], ["Hf", 0.4041, 0.8935, 0.4215], ["Hf", 0.2105, 0.2938, 0.3947], ["O", 0.8965, 0.8649, 0.2595], ["Hf", 0.0813, 0.6756, 0.9987], ["O", 0.1089, 0.6553, 0.6114], ["O", 0.7798, 0.86, 0.0401], ["Lu", 0.7145, 0.9377, 0.8687], ["Hf", 0.5327, 0.4372, 0.0613], ["O", 0.5836, 0.5194, 0.4027], ["O", 0.0216, 0.9198, 0.5276], ["O", 0.7341, 0.5241, 0.805], ["O", 0.2388, 0.839, 0.3583], ["O", 0.694, 0.3826, 0.1811], ["Lu", 0.0448, 0.5347, 0.4818], ["Lu", 0.429, 0.8971, 0.0453], ["O", 0.5673, 0.4942, 0.6458], ["Hf", 0.2609, 0.4267, 0.149], ["O", 0.4326, 0.4824, 0.2124], ["O", 0.3629, 0.3473, 0.4933], ["O", 0.7009, 0.3138, 0.5506], ["O", 0.3261, 0.0487, 0.7459], ["O", 0.7311, 0.9971, 0.4211], ["O", 0.3157, 0.2548, 0.2341], ["Lu", 0.6373, 0.1175, 0.5384], ["Lu", 0.9794, 0.7489, 0.7086], ["Hf", 0.474, 0.1434, 0.2286], ["Hf", 0.6584, 0.6591, 0.693], ["O", 0.8945, 0.9369, 0.7687], ["O", 0.312, 0.8644, 0.5865], ["O", 0.7146, 0.701, 0.244], ["Lu", 0.7423, 0.2477, 0.0241], ["O", 0.1004, 0.0965, 0.7308], ["Hf", 0.535, 0.6483, 0.2671], ["Lu", 0.1669, 0.166, 0.1051], ["O", 0.9077, 0.4695, 0.6224], ["O", 0.105, 0.3208, 0.2326], ["O", 0.8769, 0.3888, 0.9965], ["O", 0.5337, 0.9967, 0.8983], ["O", 0.3713, 0.4593, 0.9888], ["O", 0.8034, 0.7362, 0.61], ["O", 0.4919, 0.7217, 0.6548], ["Lu", 0.8254, 0.9308, 0.5714], ["Hf", 0.9152, 0.4514, 0.8248], ["O", 0.3883, 0.6548, 0.4149], ["O", 0.5501, 0.2069, 0.706], ["O", 0.1873, 0.3386, 0.0093], ["Hf", 0.4239, 0.5167, 0.5341], ["O", 0.8618, 0.1741, 0.1514], ["O", 0.0643, 0.3358, 0.492], ["O", 0.1354, 0.8545, 0.7462], ["O", 0.35, 0.834, 0.8752], ["Hf", 0.6539, 0.3594, 0.7312], ["Lu", 0.367, 0.1955, 0.6245], ["O", 0.0757, 0.0415, 0.2124], ["O", 0.5691, 0.0028, 0.1533], ["O", 0.6605, 0.9654, 0.6736], ["O", 0.3372, 0.2874, 0.7909], ["O", 0.1938, 0.6119, 0.8748], ["Lu", 0.2752, 0.7103, 0.7205], ["O", 0.8042, 0.0967, 0.9271], ["Hf", 0.1711, 0.9856, 0.6095], ["O", 0.5939, 0.605, 0.0751], ["Lu", 0.4522, 0.1745, 0.8997], ["O", 0.8313, 0.2902, 0.765], ["O", 0.5538, 0.8147, 0.3572], ["O", 0.842, 0.2906, 0.3776], ["O", 0.9273, 0.6286, 0.0993], ["O", 0.0768, 0.3882, 0.794], ["Lu", 0.6993, 0.9038, 0.2578], ["Hf", 0.2431, 0.4288, 0.845], ["Lu", 0.918, 0.3539, 0.2046], ["Hf", 0.9342, 0.1149, 0.794], ["O", 0.0618, 0.6962, 0.3417], ["Hf", 0.8924, 0.2997, 0.5536], ["O", 0.6619, 0.7519, 0.8445], ["O", 0.8948, 0.5138, 0.3429], ["O", 0.0472, 0.095, 0.9584], ["O", 0.3195, 0.0622, 0.0233], ["O", 0.3168, 0.5199, 0.6795], ["Hf", 0.6749, 0.3661, 0.3628], ["O", 0.0885, 0.8487, 0.0149], ["Lu", 0.0638, 0.9074, 0.3403], ["O", 0.3739, 0.0142, 0.2943]]}, "structure_after_r2scan": {"lattice_angstrom": [[11.426, -0.102, 0.049], [-0.102, 10.935, 0.153], [0.049, 0.153, 10.804]], "sites_fractional": [["O", 0.1813, 0.5811, 0.1365], ["Lu", 0.4697, 0.9118, 0.7186], ["O", 0.6005, 0.3289, 0.9085], ["O", 0.9414, 0.6436, 0.8708], ["Lu", 0.7592, 0.6749, 0.0092], ["Lu", 0.9257, 0.0114, 0.0946], ["O", 0.562, 0.22, 0.3642], ["Lu", 0.1909, 0.9716, 0.8923], ["O", 0.2136, 0.4965, 0.3765], ["O", 0.387, 0.7359, 0.1794], ["Hf", 0.2481, 0.667, 0.2932], ["O", 0.4674, 0.0224, 0.5301], ["O", 0.8808, 0.1362, 0.6107], ["O", 0.2264, 0.1365, 0.5], ["O", 0.4627, 0.2546, 0.0768], ["Hf", 0.8846, 0.675, 0.2788], ["Hf", 0.4042, 0.8789, 0.4206], ["Hf", 0.2117, 0.3025, 0.4005], ["O", 0.8889, 0.8638, 0.2857], ["Hf", 0.0756, 0.6663, 0.0068], ["O", 0.101, 0.6543, 0.621], ["O", 0.7786, 0.8664, 0.0515], ["Lu", 0.7146, 0.9448, 0.8701], ["Hf", 0.5255, 0.4364, 0.0479], ["O", 0.58, 0.5163, 0.395], ["O", 0.0261, 0.9218, 0.5342], ["O", 0.7391, 0.5207, 0.8008], ["O", 0.2385, 0.8335, 0.3606], ["O", 0.6751, 0.3746, 0.1646], ["Lu", 0.049, 0.5366, 0.4852], ["Lu", 0.426, 0.8951, 0.0459], ["O", 0.5696, 0.4972, 0.6498], ["Hf", 0.2699, 0.4214, 0.137], ["O", 0.4296, 0.4805, 0.2056], ["O", 0.3632, 0.3558, 0.4982], ["O", 0.7024, 0.3155, 0.5478], ["O", 0.3244, 0.0436, 0.7421], ["O", 0.7286, 0.0058, 0.416], ["O", 0.3072, 0.2485, 0.2484], ["Lu", 0.6316, 0.1152, 0.536], ["Lu", 0.9768, 0.7602, 0.709], ["Hf", 0.4685, 0.1448, 0.2282], ["Hf", 0.6665, 0.6641, 0.692], ["O", 0.8937, 0.9417, 0.7682], ["O", 0.31, 0.8572, 0.59], ["O", 0.714, 0.6928, 0.2362], ["Lu", 0.7656, 0.2651, 0.0069], ["O", 0.1034, 0.0904, 0.7351], ["Hf", 0.5328, 0.6448, 0.2574], ["Lu", 0.1737, 0.1582, 0.1155], ["O", 0.9086, 0.465, 0.6214], ["O", 0.1128, 0.3278, 0.2291], ["O", 0.8935, 0.407, 0.0019], ["O", 0.5335, 0.9924, 0.8967], ["O", 0.3693, 0.4686, 0.9727], ["O", 0.8077, 0.7423, 0.6036], ["O", 0.5094, 0.729, 0.643], ["Lu", 0.8302, 0.9414, 0.5637], ["Hf", 0.9216, 0.4573, 0.8164], ["O", 0.3911, 0.6585, 0.4122], ["O", 0.5496, 0.2067, 0.7035], ["O", 0.1989, 0.3247, 0.0026], ["Hf", 0.4299, 0.5227, 0.5391], ["O", 0.8732, 0.1891, 0.1467], ["O", 0.056, 0.3317, 0.4818], ["O", 0.1343, 0.8525, 0.7539], ["O", 0.3501, 0.828, 0.8761], ["Hf", 0.6587, 0.3595, 0.7295], ["Lu", 0.3761, 0.1937, 0.6177], ["O", 0.0686, 0.041, 0.2223], ["O", 0.5729, 0.0198, 0.1506], ["O", 0.6667, 0.969, 0.6724], ["O", 0.3383, 0.2855, 0.783], ["O", 0.179, 0.5984, 0.8784], ["Lu", 0.2633, 0.709, 0.7299], ["O", 0.8163, 0.0949, 0.9333], ["Hf", 0.1781, 0.9866, 0.6121], ["O", 0.5876, 0.6077, 0.0682], ["Lu", 0.4494, 0.1726, 0.8967], ["O", 0.8249, 0.2918, 0.7885], ["O", 0.5521, 0.8143, 0.341], ["O", 0.8296, 0.2889, 0.3616], ["O", 0.9252, 0.6277, 0.1134], ["O", 0.0731, 0.3778, 0.7906], ["Lu", 0.6965, 0.9063, 0.2534], ["Hf", 0.2385, 0.4205, 0.837], ["Lu", 0.9341, 0.3632, 0.2053], ["Hf", 0.9428, 0.118, 0.7951], ["O", 0.0603, 0.6907, 0.3355], ["Hf", 0.8875, 0.304, 0.535], ["O", 0.6766, 0.7529, 0.8466], ["O", 0.8924, 0.5115, 0.3601], ["O", 0.0514, 0.0907, 0.9655], ["O", 0.3166, 0.0534, 0.0249], ["O", 0.318, 0.5272, 0.6811], ["Hf", 0.669, 0.3646, 0.3514], ["O", 0.0974, 0.8378, 0.026], ["Lu", 0.0651, 0.8952, 0.3455], ["O", 0.3774, 0.0029, 0.2879]]}, "run_times": ["r²SCAN and HSE06 on the channel's crystal in our DFT code (8 atoms): 8 s on 16 vCPUs (Intel Xeon).", "melt, quench and vibrations of the glass with PET-MAD, 6 runs (99 atoms): 1,200 to 2,535 s each on 4 vCPUs (AMD EPYC, Intel Xeon).", "r²SCAN relaxation of the glass in our DFT code, 6 runs (99 atoms): 207 to 644 s each on 16 vCPUs (AMD EPYC, Intel Xeon).", "levels of the glass in our DFT code, once with HSE06 and twice with dielectric-dependent PBE0, 6 runs (99 atoms): 538 to 1,775 s each on 16 vCPUs (AMD EPYC, Intel Xeon).", "melt and quench of the insulator on the channel with PET-MAD, 10 runs (268 atoms): 843 to 1,823 s each on 16 vCPUs (AMD EPYC, Intel Xeon).", "r²SCAN relaxation of the stack in our DFT code, 10 runs (364 atoms): 290 to 634 s each on 16 vCPUs (Intel Xeon)."]}